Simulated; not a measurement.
{"formula": "Ba2AgSn3", "space_group": "Fmmm", "property": "electric field gradients and quadrupole couplings", "method": {"name": "r²SCAN", "program": "dft", "known_error": "In our tests on 74 crystals, 83 quadrupole couplings of various elements lay typically 10% from the measured ones, and within 25% four times in five, though small ones can be far off."}, "notes": ["The gradients are for atoms at rest. Vzz is the tensor's principal value of largest size. A coupling is the size of eQVzz/h, for the isotope's tabulated quadrupole moment Q (Stone, IAEA, INDC(NDS)-0833, 2021). A site's number counts its element's sites in the structure's order.", "Spin–orbit coupling is left out, which can move the gradients at and beside Sn. In our tests it moved some heavy elements' by next to nothing, and Bi's in Bi₂Se₃ by over half."], "caution": "Some of these results are doubtful; see the notes after them.", "values": {"sites": {"Ba1": {"Vzz_1e21_V_per_m2": -1.34, "asymmetry": 0.89, "Vzz_axis": "along c", "isotope": "137Ba", "quadrupole_coupling_size_MHz": 7.65, "highest_NQR_line_MHz": 4.3}, "Ba2": {"Vzz_1e21_V_per_m2": -1.86, "asymmetry": 0.16, "Vzz_axis": "along a", "isotope": "137Ba", "quadrupole_coupling_size_MHz": 10.6, "highest_NQR_line_MHz": 5.34}, "Ag": {"Vzz_1e21_V_per_m2": 10.4, "asymmetry": 0.03}, "Sn1": {"Vzz_1e21_V_per_m2": -12.4, "asymmetry": 0.99}, "Sn2": {"Vzz_1e21_V_per_m2": 10.8, "asymmetry": 0.71}}}, "structure": {"cell": {"a": 9.663, "b": 10.158, "c": 16.687}, "sites": [["Ba", "8f", 0.25, 0.25, 0.25], ["Ba", "8h", 0, 0.2444, 0], ["Ag", "8i", 0, 0, 0.3332], ["Sn", "8i", 0, 0, 0.1695], ["Sn", "16n", 0.2438, 0, 0.4152]], "relaxed_in": "r²SCAN", "starting_structure": "a calculated one from the Open Quantum Materials Database"}, "ground_state": {"method": "r²SCAN", "program": "dft", "energy_above_hull_meV_per_atom": 0, "magnetic_order": "none"}, "notes_on_the_results": {"notes": ["At Ag, Sn1 and Sn2, a coarser mesh of k-points may change the gradient by up to a quarter, or by 0.04 × 10²¹ V/m² where it is small.", "Where the asymmetry is near 1, Vzz's sign and axis say little."]}, "run_times": {"this_property": ["r²SCAN single point with electric field gradients (12 atoms, 512 k-points): 18 s on 16 vCPUs (AMD EPYC).", "r²SCAN single point with electric field gradients (12 atoms, 200 k-points): 29 s on 4 vCPUs (AMD EPYC).", "Together these used 6.7 vCPU-minutes."]}}